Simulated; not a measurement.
{"formula": "BiMnO4", "space_group": "P2/c", "property": "band gap", "method": {"name": "HSE06, without phonons or spin–orbit coupling, but for the values that name the coupling", "program": "dft", "known_error": "In our tests on 44 magnetic insulators of 3d metals, HSE06 missed the measured gap, mostly an edge of absorption, by 0.7 eV on average, and was usually too wide."}, "notes": ["Whether the gap is direct is judged in the zone of the magnetic cell, which is twice as large as the crystal's primitive cell and folds its bands.", "That is with the moments along c, and is only an estimate, since a magnet's band edges may be other states in the two methods.", "The remaining notes are on the crystal's structure and ground state.", "r²SCAN+U can choose the wrong magnetic order, or give one to a crystal that really has none."], "caution": "The crystal's structure or ground state is in some doubt; see the notes after the results.", "values": {"band_gap_eV": 1.24, "gap_type": "indirect, but nearly direct", "least_direct_gap_eV": 1.27, "band_gap_with_spin_orbit_eV": 1.22, "sizes_of_the_largest_moments_within_atomic_spheres_μB": {"Mn": 2.62}}, "structure": {"cell": {"a": 5.718, "b": 8.538, "c": 6.815, "beta": 112.69}, "sites": [["Bi", "2e", 0, 0.1255, 0.25], ["Bi", "2f", 0.5, 0.3696, 0.25], ["Mn", "2e", 0, 0.7554, 0.25], ["Mn", "2f", 0.5, 0.7788, 0.25], ["O", "4g", 0.1338, 0.2524, 0.0506], ["O", "4g", 0.2119, 0.0805, 0.7283], ["O", "4g", 0.2767, 0.3723, 0.7696], ["O", "4g", 0.3603, 0.2174, 0.4498]], "relaxed_in": "r²SCAN+U (U = 1.7 eV on Mn)", "starting_structure": "a calculated one from the Alexandria database"}, "ground_state": {"method": "r²SCAN+U", "program": "dft", "energy_above_hull_meV_per_atom": 100, "band_gap_eV": 0.61, "band_gap_with_spin_orbit_eV": 0.59, "magnetic_order": "antiferromagnetic"}, "notes_on_the_results": {"notes": ["The gap with spin–orbit coupling is HSE06's, less the 0.02 eV that the coupling takes from the gap in r²SCAN+U on this structure.", "The coupling changes the ground state's gap by at most a third, and on average narrows its direct gaps by under a third of the least one, so the bands are taken not to be inverted by it.", "The remaining notes are on the crystal's structure and ground state.", "The crystal's relaxation began in space group C2/c with 12 atoms in the primitive cell, and didn't keep that symmetry.", "The ground state's band edges weren't searched for again with spin–orbit coupling, so its gap with that may be too wide."]}, "run_times": {"this_property": ["HSE06 single point with band energies (48 atoms, 12 k-points, bands at 9 k-points, spin-polarised): 98 s on 32 vCPUs (AMD EPYC)."]}}